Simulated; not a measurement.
{"formula": "Eu3Pd4P4", "space_group": "Pmmm", "property": "electric field gradients and quadrupole couplings", "method": {"name": "r²SCAN", "program": "dft", "known_error": "In our tests on 74 crystals, none a known magnet or with a U, 83 quadrupole couplings lay typically 10% from the measured ones, but small ones can be far off, and in four salts with nearly degenerate d orbitals Fe's Mössbauer splittings were mostly 1.6 to 3 times too large."}, "notes": ["The gradients are for atoms at rest. Vzz is the tensor's principal value of largest size. A coupling is the size of eQVzz/h, for the isotope's tabulated quadrupole moment Q (Stone, IAEA, INDC(NDS)-0833, 2021). A site's number counts its element's sites in the structure's order.", "Spin–orbit coupling is left out, which can move the gradients at and beside Eu. In our tests it moved some heavy elements' by next to nothing, and Bi's in Bi₂Se₃ by over half.", "We haven't compared a gradient at Eu with measurement, so the known error doesn't cover it.", "The gradients are those of the magnetic state, whose order, uneven filling of the orbitals or slight distortion can give a site a gradient or an asymmetry that the structure's symmetry forbids. Where it makes a site's atoms differ, the largest is given. An NQR line leaves out the hyperfine field of that order, which would split it.", "The remaining notes are on the crystal's structure and ground state.", "r²SCAN puts Eu's filled 4f levels too high, which narrows the gap of a compound of divalent Eu or closes it, and its volume can be 5% too small. It also binds trivalent Eu too weakly, by about 0.6 eV for each Eu atom beyond its usual error, in our test against measurement.", "r²SCAN can choose the wrong magnetic order in a metal."], "caution": "Some of these results are doubtful; see the notes after them.", "values": {"sites": {"Eu1": {"Vzz_1e21_V_per_m2": 4.84, "asymmetry": 0.65, "Vzz_axis": "along b", "isotope": "151Eu", "quadrupole_coupling_size_MHz": 106, "highest_NQR_line_MHz": 29.6}, "Eu2": {"Vzz_1e21_V_per_m2": 1.65, "asymmetry": 0.25, "Vzz_axis": "along b", "isotope": "151Eu", "quadrupole_coupling_size_MHz": 36.1, "highest_NQR_line_MHz": 10.7}, "Pd1": {"Vzz_1e21_V_per_m2": null}, "Pd2": {"Vzz_1e21_V_per_m2": null}, "Pd3": {"Vzz_1e21_V_per_m2": null}, "P1": {"Vzz_1e21_V_per_m2": 1.98, "asymmetry": 0.31}, "P2": {"Vzz_1e21_V_per_m2": 8.1, "asymmetry": 0.32}}}, "structure": {"cell": {"a": 4.116, "b": 4.144, "c": 12.233}, "sites": [["Eu", "1a", 0, 0, 0], ["Eu", "2r", 0, 0.5, 0.2955], ["Pd", "1c", 0, 0, 0.5], ["Pd", "1h", 0.5, 0.5, 0.5], ["Pd", "2s", 0.5, 0, 0.1892], ["P", "2s", 0.5, 0, 0.3837], ["P", "2t", 0.5, 0.5, 0.0937]], "relaxed_in": "r²SCAN", "starting_structure": "a guess, made by putting other elements into another crystal's structure, and relaxing or resizing it with learned potentials"}, "ground_state": {"method": "r²SCAN", "program": "dft", "energy_above_hull_meV_per_atom": 0, "magnetic_order": "ferromagnetic", "kind_of_order_is_decided_in_this_method": false}, "notes_on_the_results": {"notes": ["In 10²¹ V/m², Vzz comes out as +4.86 (asymmetry 0.09) at Pd1, +4.77 (asymmetry 0.04) at Pd2 and +15.8 (asymmetry 0.09) at Pd3. That isn't given as a value, since it's what is left of large parts that cancel, on which our codes have disagreed.", "At P1 and P2, a coarser mesh of k-points may change the gradient by up to a quarter, or by 0.04 × 10²¹ V/m² where it is small.", "The remaining notes are on the crystal's structure and ground state.", "The magnetic order is undecided, since the lowest states are too close to rank with confidence."]}, "run_times": {"this_property": ["r²SCAN single point with electric field gradients, 2 runs (11 atoms, spin-polarised): 42 s (432 k-points) and 46 s (968 k-points) on 16 vCPUs."]}}